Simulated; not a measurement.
{"formula": "SrYAuS3", "space_group": "P2_1/m", "property": "electric field gradients and quadrupole couplings", "method": {"name": "r²SCAN", "program": "dft", "known_error": "These runs use's own PAW data, which differ from the ground state's."}, "notes": ["The gradients are for atoms at rest. Vzz is the tensor's principal value of largest size. A coupling is the size of eQVzz/h, for the isotope's tabulated quadrupole moment Q (Stone, IAEA, INDC(NDS)-0833, 2021). A site's number counts its element's sites in the structure's order.", "Spin–orbit coupling is left out, which can move the gradients at and beside Au. In our tests it moved some heavy elements' by next to nothing, and Bi's in Bi₂Se₃ by over half.", "The remaining notes are on the crystal's structure and ground state.", "The ground state's two gaps alone don't show whether spin–orbit coupling has inverted the bands."], "caution": "The crystal's structure or ground state is in some doubt; see the notes after the results.", "values": {"sites": {"Sr": {"Vzz_1e21_V_per_m2": 2.81, "asymmetry": 0.17, "isotope": "87Sr", "quadrupole_coupling_size_MHz": 20.7, "highest_NQR_line_MHz": 3.45}, "Y": {"Vzz_1e21_V_per_m2": 1.16, "asymmetry": 0.42}, "Au": {"Vzz_1e21_V_per_m2": 26.9, "asymmetry": 0.12, "Vzz_axis": "at 72° to its shortest bond (to S)", "isotope": "197Au", "quadrupole_coupling_size_MHz": 356, "highest_NQR_line_MHz": 178}, "S1": {"Vzz_1e21_V_per_m2": 8.82, "asymmetry": 0.07, "isotope": "33S", "quadrupole_coupling_size_MHz": 14.8, "highest_NQR_line_MHz": 7.41}, "S2": {"Vzz_1e21_V_per_m2": -1.49, "asymmetry": 0.43, "isotope": "33S", "quadrupole_coupling_size_MHz": 2.5, "highest_NQR_line_MHz": 1.29}, "S3": {"Vzz_1e21_V_per_m2": -8.65, "asymmetry": 0.41, "isotope": "33S", "quadrupole_coupling_size_MHz": 14.5, "highest_NQR_line_MHz": 7.46}}}, "structure": {"cell": {"a": 7.714, "b": 3.986, "c": 9.595, "beta": 106.53}, "sites": [["Sr", "2e", 0.2515, 0.25, 0.2854], ["Y", "2e", 0.6893, 0.25, 0.1615], ["Au", "2e", 0.126, 0.25, 0.5844], ["S", "2e", 0.061, 0.25, 0.8277], ["S", "2e", 0.5701, 0.25, 0.8653], ["S", "2e", 0.6927, 0.25, 0.4568]], "relaxed_in": "r²SCAN", "starting_structure": "a calculated one from the Open Quantum Materials Database"}, "ground_state": {"method": "r²SCAN", "program": "dft", "energy_above_hull_meV_per_atom": 86, "magnetic_order": "none"}, "notes_on_the_results": {"notes": ["By Löwdin's projections in the DFT code, Au's d orbitals hold 9.70 electrons, and dxy + dx²−y² − (dxz + dyz)/2 − dz² is −0.02, with z along the axis of Vzz. These counts move charge from anions to cations, so they compare only between sites with like neighbours, and to about 0.03 electron. A positive imbalance makes Vzz more positive, but uneven p orbitals, which aren't counted, often outweigh it.", "The gradient at Au is less sure than the known error says. Those of linear gold(I) were 11 to 38% too small, and those of square-planar gold(III) up to 1.9 mm/s off, most of all where the measured one is near zero.", "The remaining notes are on the crystal's structure and ground state.", "In r²SCAN, a gap as narrow as this crystal's is often half the real one, or less."]}, "run_times": {"this_property": ["r²SCAN single point with electric field gradients (12 atoms, 140 k-points): 27 s on 4 vCPUs (Intel Xeon).", "r²SCAN single point (12 atoms, 140 k-points): 25 s on 4 vCPUs (AMD EPYC).", "Together these used 3.5 vCPU-minutes."]}}